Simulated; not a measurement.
{"formula": "CaO", "space_group": "Fm-3m", "property": "sound speeds, the Debye temperature, and rough estimates of the thermal conductivity", "method": {"name": "Christoffel's equation for sound, starting from the crystal as relaxed in revPBE", "program": "dft", "run_in": "revPBE", "by_quantity": ["Debye temperature, longitudinal speed of sound, transverse speed of sound: revPBE, from the elastic constants"], "in_general": "The elastic constants, from strained cells in the ground state's own method, give the speeds and the Debye temperature. Cahill's model gives the conductivity of a glass, and Slack's formula a rough one for the crystal, with no scattering calculated and the anharmonicity guessed from Poisson's ratio. In our test on 51 measured crystals, with r²SCAN's elastic constants, Slack's was typically off by a factor of 2.6, either way. The ground state's own program gives the stresses. Our own scripts fit the elastic constants to them, and apply the published formulas."}, "values": {"longitudinal_sound_speed_of_a_polycrystal_in_km/s": 7.68, "shear_sound_speed_of_a_polycrystal_in_km/s": 4.65, "Debye_mean_of_the_sound_speeds_in_km/s": 5.13, "highest_sound_speed_in_any_direction_in_km/s": 7.81, "lowest_sound_speed_in_any_direction_in_km/s": 4.42, "acoustic_impedance_of_a_polycrystal_in_MRayl": 24.7, "Debye_temperature_from_the_elastic_constants_in_K": 627, "least_lattice_thermal_conductivity_at_300_K_by_Cahill's_model_in_W/(m_K)": 1.25, "lattice_thermal_conductivity_at_300_K_by_Slack's_formula_in_W/(m_K)": 65.3}, "structure": {"cell": {"a": 4.874}, "sites": [["Ca", "4a", 0, 0, 0], ["O", "4b", 0.5, 0.5, 0.5]], "relaxed_in": "revPBE", "starting_structure": "a measured one from the Crystallography Open Database"}, "notes_on_the_results": {"notes": ["Sound, from the elastic constants by the DFT code's revPBE: in a polycrystal 7.68 km/s lengthwise and 4.65 in shear, from a bulk modulus of 97.3 GPa, a shear modulus of 69.5 GPa and a density of 3.22 g/cm³. Its acoustic impedance is 24.7 MRayl.", "The three waves' speeds in km/s are 7.51, 4.80 and 4.80 along a. Over all directions they range from 4.42 to 7.81.", "Debye temperature: 627 K, from a mean speed of 5.13 km/s, which is over the single crystal's directions and weights the slowest waves most.", "Cahill's model gives 1.25 W/(m K) at 300 K for the conductivity that its lattice would have as a glass, which is roughly the least that it could have.", "Slack's formula gives 65 W/(m K) at 300 K, for 2 atoms in the primitive cell and a Grüneisen parameter of 1.33, which is only guessed from Poisson's ratio, 0.21. No scattering of phonons was calculated."]}, "run_times": {"this_calculation": ["revPBE relaxation in a fixed cell for the elastic constants, 2 runs (2 atoms, 9×9×9 k-mesh, 1 step): 1 to 3 s each on 4 vCPUs (Intel Xeon)."]}}